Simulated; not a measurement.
{"series": "Ions by the loss of I from SnIX3, in the gas", "what_changes": "the ligand X", "about": "These values are gathered from the members' own records, and the series may have further members that aren't given here. A pair of members is compared in the methods that have both. The methods disagree on it if two put it in opposite orders, each by more than any stated margin, and it's otherwise too close to tell if one is within that margin. Signs are counted likewise. A percentage is null where the mean size is within the margin. Agreement between methods doesn't show that they're right.", "quantities": [{"quantity": "the threshold at 0 K of dissociative attachment, with the electron on what is lost, in eV", "methods_and_checks": ["A threshold is the least energy that an electron has to bring for the parts at rest, with no barrier or resonance calculated, and a negative one means that the step gives out energy. Single points in PySCF, in a triple-zeta basis with diffuse functions (quadruple zeta for CCSD(T)), on ωB97X-D3(BJ) structures, with a shared spin–orbit shift and, unless the value is vertical, zero-point energy. A member may never have been made. Each ion has the lowest form that any start reached. Other isomers weren't searched for, and may lie lower. Thresholds of attachment aren't checked against measurements."], "members": [{"member": "e⁻ + SnH3I → SnH3 + I⁻ (X = H)", "ωB97M-V": -0.24, "PBE0-D3(BJ)": -0.19, "r²SCAN-D4": -0.29, "B2GP-PLYP-D3(BJ)": -0.11, "CCSD(T)": -0.21}, {"member": "e⁻ + SnMe3I → SnMe3 + I⁻ (X = Me)", "ωB97M-V": 0.07, "PBE0-D3(BJ)": 0.11, "r²SCAN-D4": 0.0, "B2GP-PLYP-D3(BJ)": 0.2, "CCSD(T)": 0.1}, {"member": "e⁻ + SnF3I → SnF3 + I⁻ (X = F)", "ωB97M-V": -0.54, "PBE0-D3(BJ)": -0.5, "r²SCAN-D4": -0.59, "B2GP-PLYP-D3(BJ)": -0.4, "CCSD(T)": -0.41}, {"member": "e⁻ + SnCl3I → SnCl3 + I⁻ (X = Cl)", "ωB97M-V": -0.59, "PBE0-D3(BJ)": -0.56, "r²SCAN-D4": -0.67, "B2GP-PLYP-D3(BJ)": -0.46, "CCSD(T)": -0.51}, {"member": "e⁻ + SnBr3I → SnBr3 + I⁻ (X = Br)", "ωB97M-V": -0.65, "PBE0-D3(BJ)": -0.64, "r²SCAN-D4": -0.75, "B2GP-PLYP-D3(BJ)": -0.54, "CCSD(T)": -0.59}], "agreement": {"margin": 0.05, "all methods": {"on_each_member's_sign": {"agree": 4, "disagree": 0, "too_close_to_tell": 1}, "on_each_pair's_order": {"agree": 9, "disagree": 0, "too_close_to_tell": 1}}, "PBE0-D3(BJ) against ωB97M-V": {"on_each_member's_sign": {"agree": 5, "disagree": 0}, "on_each_pair's_order": {"agree": 9, "disagree": 0, "too_close_to_tell": 1}, "mean_difference": 0.034, "mean_absolute_difference_as_percent_of_the_mean_size": 8.1, "mean_absolute_difference_in_changes_between_members_as_percent_of_their_mean_size": 5.0}, "r²SCAN-D4 against ωB97M-V": {"on_each_member's_sign": {"agree": 4, "disagree": 0, "too_close_to_tell": 1}, "on_each_pair's_order": {"agree": 9, "disagree": 0, "too_close_to_tell": 1}, "mean_difference": -0.07, "mean_absolute_difference_as_percent_of_the_mean_size": 16.7, "mean_absolute_difference_in_changes_between_members_as_percent_of_their_mean_size": 7.3}, "B2GP-PLYP-D3(BJ) against ωB97M-V": {"on_each_member's_sign": {"agree": 5, "disagree": 0}, "on_each_pair's_order": {"agree": 9, "disagree": 0, "too_close_to_tell": 1}, "mean_difference": 0.128, "mean_absolute_difference_as_percent_of_the_mean_size": 30.6, "mean_absolute_difference_in_changes_between_members_as_percent_of_their_mean_size": 3.4}, "CCSD(T) against ωB97M-V": {"on_each_member's_sign": {"agree": 5, "disagree": 0}, "on_each_pair's_order": {"agree": 9, "disagree": 0, "too_close_to_tell": 1}, "mean_difference": 0.066, "mean_absolute_difference_as_percent_of_the_mean_size": 15.8, "mean_absolute_difference_in_changes_between_members_as_percent_of_their_mean_size": 14.0}}}, {"quantity": "the threshold at 0 K of dissociative ionisation, in eV", "methods_and_checks": ["A threshold is the least energy that an electron has to bring for the parts at rest, with no barrier or resonance calculated, and a negative one means that the step gives out energy. Single points in PySCF, in a triple-zeta basis with diffuse functions (quadruple zeta for CCSD(T)), on ωB97X-D3(BJ) structures, with a shared spin–orbit shift and, unless the value is vertical, zero-point energy. A member may never have been made. Each ion has the lowest form that any start reached. Other isomers weren't searched for, and may lie lower. The check that follows covers only the members that are marked as within it. On 16 measured thresholds of dissociative ionisation (of halomethanes, three hydrides and three carbonyls), ωB97M-V is off by a mean of 0.25 eV (2.1%), which passes the limit of 3% that was set beforehand, as do its trends."], "members": [{"member": "e⁻ + SnH3I → SnH3⁺ + I + 2 e⁻ (X = H)", "ωB97M-V": 10.25, "PBE0-D3(BJ)": 10.41, "r²SCAN-D4": 10.46, "B2GP-PLYP-D3(BJ)": 10.36, "CCSD(T)": 10.34}, {"member": "e⁻ + SnMe3I → SnMe3⁺ + I + 2 e⁻ (X = Me)", "ωB97M-V": 9.3, "PBE0-D3(BJ)": 9.37, "r²SCAN-D4": 9.41, "B2GP-PLYP-D3(BJ)": 9.4, "CCSD(T)": 9.4}, {"member": "e⁻ + SnF3I → SnF3⁺ + I + 2 e⁻ (X = F)", "ωB97M-V": 12.53, "PBE0-D3(BJ)": 12.63, "r²SCAN-D4": 12.62, "B2GP-PLYP-D3(BJ)": 12.68, "CCSD(T)": 12.62}, {"member": "e⁻ + SnCl3I → SnCl3⁺ + I + 2 e⁻ (X = Cl)", "ωB97M-V": 11.01, "PBE0-D3(BJ)": 11.1, "r²SCAN-D4": 11.11, "B2GP-PLYP-D3(BJ)": 11.13, "CCSD(T)": 11.08}, {"member": "e⁻ + SnBr3I → SnBr3⁺ + I + 2 e⁻ (X = Br)", "ωB97M-V": 10.53, "PBE0-D3(BJ)": 10.59, "r²SCAN-D4": 10.59, "B2GP-PLYP-D3(BJ)": 10.6, "CCSD(T)": 10.57}], "agreement": {"margin": 0.05, "all methods": {"on_each_member's_sign": {"agree": 5, "disagree": 0}, "on_each_pair's_order": {"agree": 10, "disagree": 0}}, "PBE0-D3(BJ) against ωB97M-V": {"on_each_member's_sign": {"agree": 5, "disagree": 0}, "on_each_pair's_order": {"agree": 10, "disagree": 0}, "mean_difference": 0.096, "mean_absolute_difference_as_percent_of_the_mean_size": 0.9, "mean_absolute_difference_in_changes_between_members_as_percent_of_their_mean_size": 3.2}, "r²SCAN-D4 against ωB97M-V": {"on_each_member's_sign": {"agree": 5, "disagree": 0}, "on_each_pair's_order": {"agree": 10, "disagree": 0}, "mean_difference": 0.114, "mean_absolute_difference_as_percent_of_the_mean_size": 1.1, "mean_absolute_difference_in_changes_between_members_as_percent_of_their_mean_size": 4.4}, "B2GP-PLYP-D3(BJ) against ωB97M-V": {"on_each_member's_sign": {"agree": 5, "disagree": 0}, "on_each_pair's_order": {"agree": 10, "disagree": 0}, "mean_difference": 0.11, "mean_absolute_difference_as_percent_of_the_mean_size": 1.0, "mean_absolute_difference_in_changes_between_members_as_percent_of_their_mean_size": 2.5}, "CCSD(T) against ωB97M-V": {"on_each_member's_sign": {"agree": 5, "disagree": 0}, "on_each_pair's_order": {"agree": 10, "disagree": 0}, "mean_difference": 0.078, "mean_absolute_difference_as_percent_of_the_mean_size": 0.7, "mean_absolute_difference_in_changes_between_members_as_percent_of_their_mean_size": 1.9}}}, {"quantity": "the threshold at 0 K of dissociative attachment, with the electron on what remains, in eV", "methods_and_checks": ["A threshold is the least energy that an electron has to bring for the parts at rest, with no barrier or resonance calculated, and a negative one means that the step gives out energy. Single points in PySCF, in a triple-zeta basis with diffuse functions (quadruple zeta for CCSD(T)), on ωB97X-D3(BJ) structures, with a shared spin–orbit shift and, unless the value is vertical, zero-point energy. A member may never have been made. Each ion has the lowest form that any start reached. Other isomers weren't searched for, and may lie lower. Thresholds of attachment aren't checked against measurements."], "members": [{"member": "e⁻ + SnH3I → SnH3⁻ + I (X = H)", "ωB97M-V": 0.83, "PBE0-D3(BJ)": 0.95, "r²SCAN-D4": 0.87, "B2GP-PLYP-D3(BJ)": 0.98, "CCSD(T)": 0.84}, {"member": "e⁻ + SnMe3I → SnMe3⁻ + I (X = Me)", "ωB97M-V": 1.43, "PBE0-D3(BJ)": 1.61, "r²SCAN-D4": 1.49, "B2GP-PLYP-D3(BJ)": 1.55, "CCSD(T)": 1.41}, {"member": "e⁻ + SnF3I → SnF3⁻ + I (X = F)", "ωB97M-V": -1.75, "PBE0-D3(BJ)": -1.56, "r²SCAN-D4": -1.56, "B2GP-PLYP-D3(BJ)": -1.67, "CCSD(T)": -1.66}, {"member": "e⁻ + SnCl3I → SnCl3⁻ + I (X = Cl)", "ωB97M-V": -1.75, "PBE0-D3(BJ)": -1.58, "r²SCAN-D4": -1.64, "B2GP-PLYP-D3(BJ)": -1.68, "CCSD(T)": -1.7}, {"member": "e⁻ + SnBr3I → SnBr3⁻ + I (X = Br)", "ωB97M-V": -1.74, "PBE0-D3(BJ)": -1.58, "r²SCAN-D4": -1.65, "B2GP-PLYP-D3(BJ)": -1.66, "CCSD(T)": -1.72}], "agreement": {"margin": 0.05, "all methods": {"on_each_member's_sign": {"agree": 5, "disagree": 0}, "on_each_pair's_order": {"agree": 7, "disagree": 0, "too_close_to_tell": 3}}, "PBE0-D3(BJ) against ωB97M-V": {"on_each_member's_sign": {"agree": 5, "disagree": 0}, "on_each_pair's_order": {"agree": 7, "disagree": 0, "too_close_to_tell": 3}, "mean_difference": 0.164, "mean_absolute_difference_as_percent_of_the_mean_size": 10.9, "mean_absolute_difference_in_changes_between_members_as_percent_of_their_mean_size": 1.8}, "r²SCAN-D4 against ωB97M-V": {"on_each_member's_sign": {"agree": 5, "disagree": 0}, "on_each_pair's_order": {"agree": 7, "disagree": 0, "too_close_to_tell": 3}, "mean_difference": 0.098, "mean_absolute_difference_as_percent_of_the_mean_size": 6.5, "mean_absolute_difference_in_changes_between_members_as_percent_of_their_mean_size": 3.9}, "B2GP-PLYP-D3(BJ) against ωB97M-V": {"on_each_member's_sign": {"agree": 5, "disagree": 0}, "on_each_pair's_order": {"agree": 7, "disagree": 0, "too_close_to_tell": 3}, "mean_difference": 0.1, "mean_absolute_difference_as_percent_of_the_mean_size": 6.7, "mean_absolute_difference_in_changes_between_members_as_percent_of_their_mean_size": 2.2}, "CCSD(T) against ωB97M-V": {"on_each_member's_sign": {"agree": 5, "disagree": 0}, "on_each_pair's_order": {"agree": 7, "disagree": 0, "too_close_to_tell": 3}, "mean_difference": 0.03, "mean_absolute_difference_as_percent_of_the_mean_size": 2.5, "mean_absolute_difference_in_changes_between_members_as_percent_of_their_mean_size": 2.9}}}]}